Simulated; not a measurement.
{"formula": "Fr2LiCoF6", "space_group": "C2/m", "property": "Bader charges", "method": {"name": "r²SCAN+U (U = 2.3 eV on Co), with Bader's analysis of the density", "program": "our DFT code", "known_error": "In our tests on over 100 crystals, our DFT code's and VASP's mean charges of an element differed by 0.01 e in the median, and by about 0.3 e at most, in perchlorates, where our DFT code's match a calculation with all the electrons."}, "notes": ["Sites are numbered by element in the order of the structure's list, and are given only where an element's atoms differ by 0.05 e or more.", "A Bader charge is not an oxidation state: in a salt it's usually smaller, and in an alloy it also counts how the atoms share the space.", "Our own script averages the atoms' charges, and gives any maximum of the density on a bond between two like atoms of a non-metal or metalloid to those atoms.", "The values leave out spin–orbit coupling.", "The remaining notes are on the crystal's structure and ground state.", "Nearly all the compounds of Fr from which the hull is built are copies of like elements' compounds, so a missing competing phase is likelier than usual.", "In our tests on five chlorides and bromides, the gap in r²SCAN with a U was up to 1.5 eV too narrow. We have tested no fluoride, whose gap may be several eV too narrow.", "r²SCAN+U can choose the wrong magnetic order, or give one to a crystal that really has none.", "With a U, an order of the d orbitals can distort a crystal far more than it really does."], "caution": "The crystal's structure or ground state is in some doubt; see the notes after the results.", "values": {"mean_charges_e": {"Fr": 0.94, "Li": 0.92, "Co": 1.97, "F": -0.8}, "charges_of_unlike_sites_e": {"F1": -0.75, "F2": -0.82, "F3": -0.82, "F4": -0.78}, "mean_basin_volumes_Å3": {"Fr": 35.7, "Li": 3.5, "Co": 7.3, "F": 15.1}}, "structure": {"cell": {"a": 11.562, "b": 6.064, "c": 10.391, "beta": 108.44}, "sites": [["Fr", "4i", 0.1385, 0, 0.3867], ["Fr", "4i", 0.2694, 0, 0.854], ["Li", "4i", 0.4599, 0, 0.221], ["Co", "2a", 0, 0, 0], ["Co", "2d", 0, 0.5, 0.5], ["F", "4i", 0.1643, 0, 0.0977], ["F", "4i", 0.3986, 0, 0.6215], ["F", "8j", 0.0306, 0.2386, 0.8822], ["F", "8j", 0.098, 0.2896, 0.622]], "relaxed_in": "r²SCAN+U (U = 2.3 eV on Co)", "starting_structure": "a guess, made by putting other elements into another crystal's structure, with its cell estimated from like compounds, by learned potentials and a fit to DFT's volumes"}, "ground_state": {"method": "r²SCAN+U", "program": "our DFT code", "energy_above_hull_meV_per_atom": 10, "magnetic_order": "ferrimagnetic", "kind_of_order_is_decided_in_this_method": false}, "notes_on_the_results": {"notes": ["The remaining notes are on the crystal's structure and ground state.", "The crystal's relaxation began in space group R-3m with 20 atoms in the primitive cell, and didn't keep that symmetry.", "The magnetic order is undecided, since the lowest states are too close to rank with confidence. Its opposed Co moments are equal, as in an antiferromagnet, and it counts as ferrimagnetic only because no symmetry relates their sites."]}, "run_times": {"this_property": ["Our DFT code, r²SCAN+U single point with Bader charges (20 atoms, 108 k-points, spin-polarised): 31 s on 16 vCPUs (AMD EPYC)."]}}